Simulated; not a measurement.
{"formula": "Sc2MoPt9", "space_group": "P4/mmm", "property": "magnetocrystalline anisotropy and orbital moments", "method": {"name": "r²SCAN with spin–orbit coupling, in the projected form, by second variation, summed by tetrahedra", "program": "dft", "known_error": "On 20 ferromagnetic metals in our tests, given their measured structures and orders, it had the measured easy direction for 16 and the anisotropy constant within a factor of two for 10, but another order can reverse its sign. r²SCAN has no unique form for spins that can tilt. On 60 random magnets with small cells, in the DFT code but with smearing, older PAW data and coarser k-meshes, the spin–orbit part in its multicollinear form, which we trust less, differed from the projected form's by a median of 21%, and had the other sign for 6. In the projected form, second variation came within 10% of self-consistent runs for 56 of the 58 of those that had both."}, "notes": ["With so heavy an element, second variation can be a third off a self-consistent result.", "The anisotropy is for 0 K, and includes the dipolar energy. We haven't tested the orbital moments against measurements.", "The remaining notes are on the crystal's structure and ground state.", "r²SCAN can give a metal moments that are too large, or that the real one lacks, and can choose the wrong order."], "caution": "The crystal's structure or ground state is in some doubt; see the notes after the results.", "structure": {"cell": {"a": 3.96, "c": 11.954}, "sites": [["Sc", "2g", 0, 0, 0.3368], ["Mo", "1a", 0, 0, 0], ["Pt", "1c", 0.5, 0.5, 0], ["Pt", "2e", 0, 0.5, 0.5], ["Pt", "2h", 0.5, 0.5, 0.3306], ["Pt", "4i", 0, 0.5, 0.1603]], "relaxed_in": "r²SCAN", "starting_structure": "a calculated one from the Alexandria database"}, "values": {"anisotropy_constant_MJ_per_m3": 0.27, "anisotropy_energy_meV_per_magnetic_atom": 0.31, "easy_axis": "c", "direction_is_clear_of_the_k_point_error": true, "orbital_moments_μB": {"spins along c": {"Mo": 0.033}, "spins along a": {"Mo": 0.002}}}, "ground_state": {"method": "r²SCAN", "program": "dft", "energy_above_hull_meV_per_atom": 27, "magnetic_order": "antiferromagnetic", "kind_of_order_is_decided_in_this_method": false}, "notes_on_the_results": {"notes": ["In the calculated order, spins are parallel out to 11.88 Å, and opposed in all of the Mo–Mo pairs at 11.95 Å and in none at 12.52 Å. The real crystal's pattern can be another.", "Spin–orbit coupling is added to the collinear state by second variation. In r²SCAN the spin moments within atomic spheres are Mo ±0.66 μB.", "The easy axis is c. Spins at right angles to it, along a, cost 0.314 meV per magnetic atom more, so K = 0.268 MJ/m³, to within about 0.095 from the k-points and how they are summed.", "In meV per magnetic atom, the energy along a less that along c is made of +0.307 from spin–orbit coupling in second variation with smearing, +0.010 from removing the smearing and −0.003 from the dipolar fields between the atoms (without a sample's shape). Half the change in each element's spin–orbit energy is Sc −0.001, Mo +0.115, Pt −0.030. That splits what two elements cause together equally between them, and would add up to the first part if second order were exact. Here the shares add up to +0.084, which is far from it, so they are at best a rough guide to which element causes the anisotropy.", "Orbital moments are means over a site's atoms, projected on orthogonalised (Löwdin) atomic orbitals, in second variation, and positive where parallel to the atom's spin.", "The dipolar part is summed over the spin density of the run without spin–orbit coupling. It leaves out each atom's field on itself, taking an atom to be all the points that lie nearest to it.", "In its projected form, r²SCAN sees the spin density only along the direction that is being tested, so a tilt of the spins away from that direction has no exchange field.", "By the DFT code's own check, second variation's spin–orbit part may be off even in sign, through terms of higher order in the coupling or too coarse a k-mesh.", "The finest k-mesh has 784 points. The directions' energies are summed on it by tetrahedra, which have no smearing but converge more slowly with the k-mesh. The density, the spin and orbital moments and the elements' shares have a Gaussian smearing of 0.1 eV. The PAW data and the cutoff, of 627 eV, are the defaults of the DFT code.", "The remaining notes are on the crystal's structure and ground state.", "The magnetic order is undecided, since the lowest states are too close to rank with confidence."]}, "run_times": {"this_property": ["r²SCAN single point (24 atoms, 98 k-points, spin-polarised): 58 s on 8 vCPUs (Intel Xeon).", "NumPy and SciPy, dipolar sum over the spin density: 18 s on 8 vCPUs (Intel Xeon).", "r²SCAN single point with force-theorem magnetic anisotropy, continued from the converged state, 2 runs (24 atoms, 98 k-points, spin-polarised): 2.1 min and 6.2 min (784-point k-mesh for the non-self-consistent bands) on 8 vCPUs (Intel Xeon).", "Together these used 77 vCPU-minutes."]}}